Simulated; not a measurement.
{"formula": "CmCl3", "space_group": "P6_3/m", "property": "refractive index and optical absorption", "method": {"name": "r²SCAN by independent particles, moved to HSE06's gap, without excitons, local fields, phonons or spin–orbit coupling", "program": "dft", "known_error": "We have no test on magnets, and in our tests on 54 other crystals with direct gaps over 1.2 eV, it missed the refractive index measured below the gap by 3% on average."}, "notes": ["In a magnet one shift for all transitions is crude, and those within an ion's own shell, which colour many such crystals, are missing. If p, d or f levels of Cm form a band edge, spin–orbit coupling mixes them, which can brighten a weak or forbidden transition, though not one that parity forbids. r²SCAN misplaces the f levels of Cm, so the transitions from or to them are unreliable.", "Spin–orbit coupling, which is left out, narrows the band gap by an estimated 0.31 eV, and may move the onsets by as much.", "The onsets share the error of HSE06's gap. We have no test on such magnets, and in our tests on four magnetic dioxides of actinides HSE06 missed the measured gap by 0.3 eV on average.", "The remaining notes are on the crystal's structure and ground state.", "Nearly all the compounds of Cm from which the hull is built are copies of like elements' compounds, so a missing competing phase is likelier than usual.", "The gap of a halide in r²SCAN is typically 25 to 35% too narrow, by our tests.", "With spin–orbit coupling a gap in r²SCAN is usually too narrow, so it needn't be nearer the real one than the gap without.", "r²SCAN can choose the wrong magnetic order, or give one to a crystal that really has none."], "values": {"refractive_index_at_long_wavelengths": 1.9, "electronic_permittivity": 3.63, "refractive_index_at_589_nm": 1.94, "refractive_index_at_589_nm_by_polarisation": {"across c": 1.92, "along c": 1.97}, "birefringence_at_long_wavelengths": 0.045, "birefringence_at_589_nm": 0.048, "abbe_number": 43, "onset_of_direct_absorption_at_1_per_μm_eV": 5.62, "onset_above_band_gap_eV": 0.05, "onset_of_direct_absorption_at_10_per_μm_eV": 5.7, "direct_absorption_at_589_nm_per_μm": 0, "efficiency_of_an_ideal_solar_cell_0.5_μm_thick_by_direct_absorption_percent": 0.0}, "structure": {"cell": {"a": 7.446, "c": 4.196}, "sites": [["Cm", "2c", "1/3", "2/3", 0.25], ["Cl", "6h", 0.3902, 0.0869, 0.25]], "relaxed_in": "r²SCAN", "starting_structure": "a measured one from the Crystallography Open Database"}, "ground_state": {"method": "r²SCAN", "program": "dft", "energy_above_hull_meV_per_atom": 0, "magnetic_order": "antiferromagnetic"}, "notes_on_the_results": {"notes": ["Every transition is moved up by 1.70 eV, which makes the least direct gap 5.61 eV, as in HSE06. The band gap in HSE06 is 5.57 eV, and without phonons nothing is absorbed between the two.", "The transition across r²SCAN's least direct gap is weak: its Kane energy 2|p|²/m is 0.05 eV, as a mean over polarisations (0.03 across c and 0.10 along c). That is summed over the 5 transitions within about 0.03 eV of the lowest. The first transition at that point whose mean Kane energy is 1 eV or more lies 1.81 eV higher. But absorption is strong just above that gap, so the transition across the least direct gap doesn't describe the edge.", "Up to 13 eV, the mean ε₂, smoothed, has peaks of 1.8 at 5.9 eV and 6.3 at 8.9 eV."]}, "run_times": {"this_property": ["HSE06 single point with band energies (16 atoms, 3×3×3 k-mesh, bands at 5 k-points, spin-polarised): 4.6 min on 16 vCPUs (AMD EPYC).", "r²SCAN single point with independent-particle optics, 2 runs (16 atoms, 5×5×5 k-mesh, spin-polarised): 26 s (1 k-point for the optics, 85 empty bands) and 12 min (122 empty bands) on 16 vCPUs.", "Together these used 4.7 vCPU-hours."]}}